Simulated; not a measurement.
{"formula": "Zr2Pd2InSb", "space_group": "I-42d", "property": "Seebeck coefficient against doping and temperature", "of": {"carriers": "holes"}, "method": {"name": "Boltzmann equation at a constant relaxation time, on r²SCAN's bands with spin–orbit coupling", "program": "The DFT code and BoltzTraP2 26.3.1", "known_error": "In our tests on 18 doped crystals with gaps under 1 eV in r²SCAN, it missed 76 measured coefficients by 24 μV/K in the median, and nine in ten by under 100."}, "notes": ["BoltzTraP2 interpolated the bands from 187 k-points that symmetry leaves distinct, and misses further points near the edges by about 2 meV.", "In an intermetallic compound of a transition metal, HSE06 can make the gap far too wide.", "The undoped values hang on the gap, and the coefficient above all on the assumption that electrons and holes have the same relaxation time. At 300 K they hold only for a perfect crystal, since a real one's defects can outnumber so few carriers.", "Each mass is that of one parabolic band with as many holes and the same conductivity or Seebeck coefficient. Those are of the holes alone, and count the undoped crystal's own among them.", "The values without an axis are for grains of all orientations side by side.", "While one sign of carrier conducts, the coefficient depends on how the relaxation time changes with energy, and not on its length. The second set of values has scattering in proportion to the density of states, which in doped crystals missed measurements by more, nearly always falling short, and sometimes had the wrong sign.", "Doping only moves the Fermi level in the static crystal's bands, which is crude at 10²¹ per cm³. Phonon drag and polarons are left out, and whether the crystal can be so doped or so heated isn't calculated.", "The remaining notes are on the crystal's structure and ground state.", "In an intermetallic compound, boride, carbide or silicide of a transition metal, the gap in r²SCAN can be too wide as well as too narrow."], "caution": "Some of these results are doubtful; see the notes after them.", "values": {"net_doping_per_cm3": [1e+18, 1e+19, 1e+20, 1e+21], "seebeck_coefficient_microvolt_per_K": {"300 K": [607, 409, 221, 87], "600 K": [41, 478, 318, 143], "900 K": [-145, -14, 329, 178]}, "seebeck_coefficient_with_scattering_by_density_of_states_microvolt_per_K": {"300 K": [528, 333, 155, 37], "600 K": [-174, 376, 244, 84], "900 K": [-266, -188, 228, 120]}, "seebeck_coefficient_by_axis_microvolt_per_K": {"a": {"300 K": [612, 415, 227, 94], "600 K": [102, 492, 327, 149], "900 K": [-102, 36, 342, 183]}, "c": {"300 K": [594, 396, 206, 60], "600 K": [-102, 435, 290, 117], "900 K": [-241, -137, 286, 160]}}, "conductivity_over_relaxation_time_1e18_per_ohm_m_s": {"300 K": [0.023, 0.23, 2.3, 20], "600 K": [0.066, 0.21, 2.0, 18], "900 K": [0.72, 0.68, 1.8, 15]}, "conductivity_over_relaxation_time_by_axis_1e18_per_ohm_m_s": {"a": {"300 K": [0.024, 0.24, 2.4, 23], "600 K": [0.07, 0.24, 2.3, 21], "900 K": [0.75, 0.72, 2.1, 19]}, "c": {"300 K": [0.02, 0.2, 1.9, 13], "600 K": [0.06, 0.15, 1.4, 11], "900 K": [0.66, 0.58, 1.2, 9.0]}}, "undoped_seebeck_coefficient_microvolt_per_K": {"300 K": -312, "600 K": -191, "900 K": -158}, "undoped_seebeck_coefficient_with_scattering_by_density_of_states_microvolt_per_K": {"300 K": -493, "600 K": -340, "900 K": -272}, "undoped_seebeck_coefficient_by_axis_microvolt_per_K": {"a": {"300 K": -252, "600 K": -137, "900 K": -116}, "c": {"300 K": -430, "600 K": -304, "900 K": -251}}, "undoped_conductivity_over_relaxation_time_1e18_per_ohm_m_s": {"300 K": 0.00013, "600 K": 0.07, "900 K": 0.73}, "undoped_conductivity_over_relaxation_time_by_axis_1e18_per_ohm_m_s": {"a": {"300 K": 0.00013, "600 K": 0.071, "900 K": 0.76}, "c": {"300 K": 0.00013, "600 K": 0.069, "900 K": 0.68}}, "undoped_carriers_of_each_sign_per_cm3": {"300 K": 1900000000000000.0, "600 K": 1.2e+18, "900 K": 1.3e+19}, "fermi_level_below_the_valence_band_top_eV": {"300 K": [-0.11, -0.05, 0.02, 0.13], "600 K": [-0.26, -0.17, -0.05, 0.11], "900 K": [-0.29, -0.27, -0.13, 0.07]}, "conductivity_mass_in_electron_masses": {"300 K": [1.2, 1.2, 1.2, 1.4], "600 K": [1.4, 1.4, 1.4, 1.6], "900 K": [1.7, 1.7, 1.7, 1.8]}, "seebeck_mass_in_electron_masses": {"300 K": [2.4, 2.4, 2.5, 3.1], "600 K": [2.7, 2.7, 2.7, 2.8], "900 K": [2.7, 2.7, 2.7, 2.7]}, "highest_power_factor_over_relaxation_time_1e10_W_per_m_K2_s": {"300 K": 15, "600 K": 36, "900 K": 49}, "doping_at_that_power_factor_per_cm3": {"300 K": 9e+20, "600 K": 9e+20, "900 K": 1e+21}, "seebeck_coefficient_at_that_power_factor_microvolt_per_K": {"300 K": 90, "600 K": 151, "900 K": 178}, "with_a_coefficient_of_at_least_100_microvolt_per_K": {"highest_power_factor_over_relaxation_time_1e10_W_per_m_K2_s": {"300 K": 15}, "doping_at_that_power_factor_per_cm3": {"300 K": 7e+20}, "seebeck_coefficient_at_that_power_factor_microvolt_per_K": {"300 K": 101}}, "gap_of_these_bands_eV": 0.53}, "structure": {"cell": {"a": 6.351, "c": 12.755}, "sites": [["Zr", "8c", 0, 0, 0.2455], ["Pd", "8d", 0.2559, 0.25, 0.125], ["In", "4a", 0, 0, 0], ["Sb", "4b", 0, 0, 0.5]], "relaxed_in": "r²SCAN", "starting_structure": "a calculated one from the Open Quantum Materials Database"}, "ground_state": {"method": "r²SCAN", "program": "dft", "energy_above_hull_meV_per_atom": 0, "magnetic_order": "none"}, "notes_on_the_results": {"notes": ["The undoped crystal's own electrons and holes change the coefficient by 10 μV/K or more up to 10¹⁹ per cm³ at 600 K and up to 10²⁰ at 900 K, and the second set's often at heavier doping and lower temperature too. Those values, of which some even have their sign reversed, hang on the gap, and on giving electrons and holes the same relaxation time. HSE06 gives these bands a gap of 0.63 eV.", "The bands have a gap of 0.53 eV, against a gap of 0.56 eV without spin–orbit coupling.", "Within 0.3 eV of their top, the valence bands have maxima at Γ (one valley, shared by 2 bands), at Γ (one valley, 0.11 eV lower), at a point near k = (0.1, 0, 0.99) (one valley, in one spin–orbit branch, 0.13 eV lower), at the zone-boundary point k = (0, 0, 1) (one valley, in one spin–orbit branch, 0.14 eV lower) and further off at other points. Here k is in the reciprocal axes of the conventional cell. Valleys with a barrier of under 15 meV between them count as one. Where the coupling parts the spins, a valley that is named for a point may lie beside it.", "The highest power factor is sought among the dopings of 10¹⁷ to 10²¹ per cm³ that give the coefficient the carriers' own sign, and leave the Fermi level within 0.5 eV of the gap. At 900 K it is still rising at one of those limits. At 300 K its coefficient is under 100 μV/K in size, so the carriers' own conduction of heat would leave a poor thermoelectric."]}, "run_times": {"this_property": ["r²SCAN+SOC single point with band energies, 3 runs (12 atoms, 75 k-points): from 20 s (bands at 20 k-points) to 81 s (bands at 113 k-points) on 16 vCPUs (AMD EPYC), summing to 2.4 min.", "BoltzTraP2, band interpolation and Boltzmann transport (12 atoms, 24 bands, 187 irreducible k-points): 9 s on 4 vCPUs (Intel Xeon).", "BoltzTraP2, band interpolation and search for valleys (12 atoms, 24 bands, 187 irreducible k-points): 4 s on 4 vCPUs (Intel Xeon).", "Together these used 40 vCPU-minutes."]}}